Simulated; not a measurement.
{"formula": "LaMgCrSnO6", "space_group": "Pc", "property": "magnetic ground state among collinear orders", "method": {"name": "r²SCAN+U (U = 1 eV on Cr)", "program": "dft", "known_error": "On oxides and halides with a U in our tests, it told rightly whether a magnet has a net moment or is an antiferromagnet in 158 of 184, missed measured ordered moments by 0.3 μB on average, and gave an order to 10 of 11 that really have none. Its competing phases and elements may have used any of our builds. Put on one zero, their energies agreed within 0.13 meV per atom in nine of ten, but about one magnetic run in fifty ended in another state."}, "notes": ["The moments are spins alone, and a site's is that within a sphere whose radius is about 0.4 of its atom's shortest bond.", "The values with spin–orbit coupling rest on a further run, with no atom moved and the spins started along c. All the others leave it out.", "In our tests on oxides, the gap in r²SCAN with a U missed measured ones by 0.5 eV on average, and was about as often too wide as too narrow."], "caution": "Some of these results are doubtful; see the notes after them.", "values": {"magnetic_order": "ferromagnetic", "kind_of_order_is_decided_in_this_method": false, "net_moment_μB_per_formula_unit": 3.0, "magnetisation_T": 0.3, "site_moments_μB": {"Cr": 2.41}, "with_spin_orbit": {"sizes_of_spin_moments_μB": {"Cr": 2.4}, "net_spin_moment_μB_per_formula_unit": 3.0}, "without_it_on_the_same_k_points": {"sizes_of_spin_moments_μB": {"Cr": 2.41}, "net_spin_moment_μB_per_formula_unit": 3.0}, "list_of_orders": [{"order": "parallel spins", "energy_meV_per_magnetic_atom": 0}, {"order": "spins opposed in none of the Cr–Cr pairs at 5.39 Å, half at 5.47 Å and all at 5.57 Å", "energy_meV_per_magnetic_atom": 0.2}, {"order": "spins opposed in all of the Cr–Cr pairs at 5.39 Å, half at 5.47 Å and all at 5.57 Å", "energy_meV_per_magnetic_atom": 1.0}, {"order": "spins opposed in all of the Cr–Cr pairs at 5.39 Å, none at 5.47 Å and none at 5.57 Å", "energy_meV_per_magnetic_atom": 1.2}]}, "structure": {"cell": {"a": 5.387, "b": 5.569, "c": 9.408, "beta": 124.41}, "sites": [["La", "2a", 0, 0.2139, 0], ["Mg", "2a", 0.4596, 0.3095, 0.5002], ["Cr", "2a", 0.2392, 0.2512, 0.7489], ["Sn", "2a", 0.7409, 0.2491, 0.2526], ["O", "2a", 0.0301, 0.4744, 0.8101], ["O", "2a", 0.1163, 0.0524, 0.3125], ["O", "2a", 0.3989, 0.4826, 0.187], ["O", "2a", 0.4849, 0.0584, 0.6874], ["O", "2a", 0.5736, 0.3038, 0.9952], ["O", "2a", 0.8531, 0.2242, 0.5032]], "relaxed_in": "r²SCAN+U (U = 1 eV on Cr)", "starting_structure": "a calculated one from the Alexandria database"}, "ground_state": {"method": "r²SCAN+U", "program": "dft", "energy_above_hull_meV_per_atom": 136}, "notes_on_the_results": {"notes": ["By their coarse meshes of k-points, the list's energies can be several meV off.", "The magnetic order is undecided, since the lowest states are too close to rank with confidence. One of them has opposed spins and no net moment, and the values are for another.", "This is the lowest state found from 13 collinear starts. The list's distances and energies, per Cr, are from rougher runs with fewer k-points, on the structure relaxed from parallel spins. With the full k-points, and relaxed only where that promised a gain, the best other state lies 0.2 meV per Cr higher. The gap depends on the order: in r²SCAN+U and on the same k-points, another state, with opposed spins and no net moment, has a gap that is 0.26 eV wider. The list leaves out further states, from +1.4 up."]}}